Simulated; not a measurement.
{"formula": "YPtAu2", "space_group": "Cmcm", "property": "Mössbauer parameters", "of": {"nucleus": "197Au"}, "method": {"name": "r²SCAN", "program": "dft", "known_error": "Those of linear gold(I) were 11 to 38% too small, and those of square-planar gold(III) up to 1.9 mm/s off, most of all where the measured one is near zero."}, "notes": ["Spin–orbit coupling is left out, which can move the gradients at and beside Pt and Au. In our tests it moved some heavy elements' by next to nothing, and Bi's in Bi₂Se₃ by over half.", "The line was fitted to shifts from −1.47 to +2.45 mm/s, so one outside that range may be further off."], "structure": {"cell": {"a": 4.156, "b": 9.927, "c": 7.761}, "sites": [["Y", "4c", 0, 0.0627, 0.25], ["Pt", "4c", 0, 0.7667, 0.25], ["Au", "8f", 0, 0.3695, 0.0571]], "relaxed_in": "r²SCAN", "starting_structure": "a calculated one from the Alexandria database"}, "values": {"sites": {"Au": {"isomer_shift_mm_per_s": null, "quadrupole_splitting_mm_per_s": -1.15, "Vzz_1e21_V_per_m2": -10.1, "asymmetry": 0.69, "Vzz_axis": "at 27° to its shortest bond (to Au)"}}}, "ground_state": {"method": "r²SCAN", "program": "dft", "energy_above_hull_meV_per_atom": 78, "magnetic_order": "none"}, "notes_on_the_results": {"notes": ["The parameters are for atoms at rest. Velocities are for the γ ray of 77.3 keV. The splitting has the sign of eQVzz, for the ground level's tabulated quadrupole moment Q of +547 mb (Stone, IAEA, INDC(NDS)-0833, 2021).", "At Au the isomer shift comes out as +2.79 mm/s.", "By Löwdin's projections in the DFT code, Au's d orbitals hold 9.68 electrons, and dxy + dx²−y² − (dxz + dyz)/2 − dz² is 0.00, with z along the axis of Vzz. These counts move charge from anions to cations, so they compare only between sites with like neighbours, and to about 0.03 electron. A positive imbalance makes Vzz more positive, but uneven p orbitals, which aren't counted, often outweigh it.", "The isomer shift is against a source in Pt, from the density at the nucleus by a straight line that is fitted to the measured shifts of 12 sites. It misses those by nearly a fifth of their range, so the shift isn't given as a value."]}, "run_times": {"this_property": ["r²SCAN single point with electric field gradients (8 atoms, 2,520 k-points): 3.7 min on 4 vCPUs (Intel Xeon).", "r²SCAN single point with electric field gradients on a coarser k-mesh as a check (8 atoms, 1,080 k-points): 85 s on 4 vCPUs (Intel Xeon).", "r²SCAN single point (8 atoms, 600 k-points): 18 s on 4 vCPUs (AMD EPYC).", "Together these used 22 vCPU-minutes."]}}